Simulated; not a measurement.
{"formula": "CsKGa2Cl8", "space_group": "R-3", "property": "effective masses", "method": {"name": "r²SCAN+rVV10 without spin–orbit coupling or phonons, as the bare bands' conductivity masses, averaged over each edge's carriers at 300 K", "program": "The DFT code and BoltzTraP2 26.3.1", "known_error": "We have no test on bands as narrow as its holes', whose masses depend strongly on the functional, and whose real carriers often hop as small polarons, while in our tests the electrons' masses of 12 semiconductors were 8% off HSE06's."}, "notes": ["A carrier's mass is the harmonic mean over directions.", "The distance to the next band is the least at one k-point, among the states within 0.1 eV of the edge.", "Spin–orbit coupling splits a degenerate valence top, and can make the holes' density-of-states mass lighter.", "The remaining notes are on the crystal's structure and ground state.", "The gap of a halide in r²SCAN+rVV10 is typically 25 to 35% too narrow, by our tests."], "structure": {"cell": {"a": 6.654, "c": 28.151}, "sites": [["Cs", "3a", 0, 0, 0], ["K", "3b", 0, 0, 0.5], ["Ga", "6c", 0, 0, 0.2556], ["Cl", "6c", 0, 0, 0.3331], ["Cl", "18f", 0.0007, 0.387, 0.4369]], "relaxed_in": "r²SCAN+rVV10", "starting_structure": "a calculated one from the Alexandria database"}, "values": {"electron_mass_mₑ": 0.63, "electron_masses_by_direction_mₑ": {"in the ab plane": 0.59, "along c": 0.71}, "electron_density_of_states_mass_mₑ": 0.6, "effective_density_of_conduction_states_at_300_K_per_cm3": 1.2e+19, "conduction_bottom_at": "Γ", "distance_to_the_next_conduction_band_eV": 0.59, "hole_mass_mₑ": 12, "hole_masses_by_direction_mₑ": {"in the ab plane": 12, "along c": 10}, "hole_density_of_states_mass_mₑ": 13, "effective_density_of_valence_states_at_300_K_per_cm3": 1.1e+21, "valence_top_at": "Γ", "distance_to_the_next_valence_band_eV": 0.0}, "ground_state": {"method": "r²SCAN+rVV10", "program": "dft", "energy_above_hull_meV_per_atom": 5, "magnetic_order": "none"}, "notes_on_the_results": {"notes": ["Two bands meet at the valence top, to within 5 meV."]}, "run_times": {"this_property": ["r²SCAN+rVV10 single point with band energies, 5 runs (12 atoms, 32 k-points): from 3 s (bands at 35 k-points) to 19 s (bands at 320 k-points) on 16 vCPUs, summing to 50 s.", "BoltzTraP2, band interpolation and Boltzmann transport (12 atoms, 10 bands, 482 irreducible k-points): 6 s on 4 vCPUs (Intel Xeon).", "Together these used 14 vCPU-minutes."]}}